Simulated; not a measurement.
{"formula": "Ba2ZnAsN", "space_group": "P2_1/m", "property": "Seebeck coefficient against doping and temperature", "of": {"carriers": "electrons"}, "method": {"name": "Boltzmann equation at a constant relaxation time, on HSE06's bands with spin–orbit coupling, as our own script fitted them to its levels and r²SCAN's", "program": "The DFT code and BoltzTraP2 26.3.1", "known_error": "In our tests on 16 doped crystals with gaps under 1 eV in r²SCAN, it missed 66 measured coefficients by 20 μV/K in the median, and nine in ten by under 70. Our checks add no k-points between the lines that a note describes, so a value can occasionally be off by several times what they show, above all where many bands cross near an edge, as in a supercell."}, "notes": ["Each mass is that of one parabolic band with as many electrons and the same conductivity or Seebeck coefficient.", "The values without an axis are for grains of all orientations side by side. In so low a symmetry the axes are the conductivity's principal ones, which are found anew at each doping and temperature.", "While one sign of carrier conducts, the coefficient depends on how the relaxation time changes with energy, and not on its length. The second set of values has scattering in proportion to the density of states, which in doped crystals missed measurements by more, nearly always falling short, and sometimes had the wrong sign.", "The highest power factor is sought among the dopings of 10¹⁷ to 10²¹ per cm³ that give the coefficient the carriers' own sign, and leave the Fermi level within 0.5 eV of the gap.", "Doping only moves the Fermi level in the static crystal's bands, which is crude at 10²¹ per cm³. Phonon drag and polarons are left out, and whether the crystal can be so doped or so heated isn't calculated."], "caution": "Some of these results are doubtful; see the notes after them.", "structure": {"cell": {"a": 7.117, "b": 4.17, "c": 9.127, "beta": 108.38}, "sites": [["Ba", "2e", 0.1846, 0.25, 0.379], ["Ba", "2e", 0.2083, 0.25, 0.9636], ["Zn", "2e", 0.5405, 0.25, 0.7502], ["As", "2e", 0.6603, 0.25, 0.3015], ["N", "2e", 0.8237, 0.25, 0.8279]], "relaxed_in": "r²SCAN+rVV10", "starting_structure": "a calculated one from the Alexandria database"}, "values": {"net_doping_per_cm3": [1e+18, 1e+19, 1e+20, 1e+21], "seebeck_coefficient_microvolt_per_K": {"300 K": [-586, -388, -195, -51], "600 K": [-664, -466, -269, -93], "900 K": [-696, -509, -312, -125]}, "seebeck_coefficient_with_scattering_by_density_of_states_microvolt_per_K": {"300 K": [-559, -361, -169, -27], "600 K": [-628, -430, -233, -55], "900 K": [-637, -468, -270, -83]}, "seebeck_coefficient_by_axis_microvolt_per_K": {"best conducting": {"300 K": [-576, -378, -185, -58], "600 K": [-649, -451, -255, -107], "900 K": [-703, -490, -330, -144]}, "second": {"300 K": [-596, -398, -204, -43], "600 K": [-677, -479, -283, -78], "900 K": [-688, -526, -293, -104]}, "third": {"300 K": [-600, -402, -210, -53], "600 K": [-676, -478, -280, -90], "900 K": [-705, -513, -315, -118]}}, "conductivity_over_relaxation_time_1e18_per_ohm_m_s": {"300 K": [0.035, 0.35, 3.6, 36], "600 K": [0.036, 0.36, 3.6, 34], "900 K": [0.034, 0.34, 3.4, 31]}, "conductivity_over_relaxation_time_by_axis_1e18_per_ohm_m_s": {"best conducting": {"300 K": [0.056, 0.56, 5.5, 48], "600 K": [0.051, 0.51, 5.0, 47], "900 K": [0.045, 0.45, 4.5, 45]}, "second": {"300 K": [0.039, 0.39, 4.1, 45], "600 K": [0.043, 0.43, 4.4, 41], "900 K": [0.045, 0.44, 4.4, 36]}, "third": {"300 K": [0.011, 0.11, 1.2, 14], "600 K": [0.013, 0.13, 1.3, 13], "900 K": [0.012, 0.12, 1.2, 12]}}, "undoped_seebeck_coefficient_microvolt_per_K": {"600 K": 444, "900 K": 280}, "undoped_seebeck_coefficient_with_scattering_by_density_of_states_microvolt_per_K": {"600 K": 843, "900 K": 589}, "undoped_seebeck_coefficient_by_axis_microvolt_per_K": {"best conducting": {"600 K": 796, "900 K": 516}, "second": {"600 K": -560, "900 K": -402}, "third": {"600 K": -456, "900 K": -395}}, "undoped_conductivity_over_relaxation_time_1e18_per_ohm_m_s": {"600 K": 5.2e-05, "900 K": 0.0056}, "undoped_conductivity_over_relaxation_time_by_axis_1e18_per_ohm_m_s": {"best conducting": {"600 K": 0.00011, "900 K": 0.012}, "second": {"600 K": 2.9e-05, "900 K": 0.0031}, "third": {"600 K": 1.2e-05, "900 K": 0.0013}}, "undoped_carriers_of_each_sign_per_cm3": {"600 K": 450000000000000.0, "900 K": 5.3e+16}, "fermi_level_above_the_conduction_band_bottom_eV": {"300 K": [-0.11, -0.05, 0.02, 0.18], "600 K": [-0.28, -0.16, -0.03, 0.17], "900 K": [-0.46, -0.28, -0.1, 0.15]}, "conductivity_mass_in_electron_masses": {"300 K": [0.8, 0.8, 0.79, 0.79], "600 K": [0.79, 0.79, 0.79, 0.84], "900 K": [0.83, 0.83, 0.84, 0.91]}, "seebeck_mass_in_electron_masses": {"300 K": [2.1, 2.0, 2.0, 1.7], "600 K": [1.9, 1.9, 1.8, 1.7], "900 K": [1.7, 1.7, 1.7, 1.6]}, "highest_power_factor_over_relaxation_time_1e10_W_per_m_K2_s": {"300 K": 15, "600 K": 35, "900 K": 52}, "doping_at_that_power_factor_per_cm3": {"300 K": 2e+20, "600 K": 4e+20, "900 K": 6e+20}, "seebeck_coefficient_at_that_power_factor_microvolt_per_K": {"300 K": -140, "600 K": -155, "900 K": -166}, "gap_of_these_bands_eV": 1.31}, "ground_state": {"method": "r²SCAN+rVV10", "program": "dft", "energy_above_hull_meV_per_atom": 0, "magnetic_order": "none"}, "notes_on_the_results": {"notes": ["The bands are r²SCAN's, corrected by a fit to HSE06's own levels at 39 k-points. Near the edges the fit misses a point that is left out of it by about 4 meV, on average.", "The bands have a gap of 1.31 eV, against a gap of 0.90 eV in r²SCAN with spin–orbit coupling.", "Within 0.3 eV of their bottom, the conduction bands have minima at a point near k = (0.38, 0.48, −0.35) (one valley), at the zone-boundary point k = (0.5, 0.5, −0.5) (one valley, 0.01 eV higher) and at Γ (one valley, 0.06 eV higher). Here k is in the reciprocal axes of the conventional cell. Valleys with a barrier of under 15 meV between them count as one. Where two bands cross, the interpolation can make the crossing look like a valley.", "The sums count the calculated bands' states within 1.2 eV of the band edges, with BoltzTraP2's limit on the Fermi function's argument (fd._FD_XMAX) set to 60. For the second set, our script finds the mean squared velocity at each energy in bins of 0.005 meV, on up to eight randomly shifted k-meshes.", "BoltzTraP2 interpolated the bands from 2,335 k-points that symmetry leaves distinct, and misses further points near the edges by about 1 meV. The crystal's lattice planes lie up to 8.7 Å apart, so each k-point near a band edge was put on a line of 12 across the zone, at right angles to those planes. As a check, the sums were repeated with lines of half as many, and with a Fourier series that is smoother from one line to the next, each time with other random shifts. That changes the given tables of Seebeck coefficients and conductivities by 4% or less, with a coefficient's size taken as at least 86 μV/K and at most 500.", "The undoped crystal's own electrons and holes change the coefficient by 10 μV/K or more up to 10¹⁸ per cm³ at 900 K, and the second set's often at heavier doping and lower temperature too. Those values hang on the gap, and on giving electrons and holes the same relaxation time.", "The undoped values hang on the gap, and the coefficient above all on the assumption that electrons and holes have the same relaxation time. At 600 and 900 K they hold only for a perfect crystal, since a real one's defects can outnumber so few carriers. At 300 K so few carriers cross the gap that they aren't given.", "The remaining notes are on the crystal's structure and ground state.", "At its size, the gap in r²SCAN+rVV10 is typically 20 to 40% too narrow, by our tests, and can be under half the real one."]}, "run_times": {"this_property": ["r²SCAN single point, 2 runs (10 atoms): 11 s (36 k-points) and 15 s (144 k-points) on 4 vCPUs (AMD EPYC).", "r²SCAN single point with band energies (10 atoms, 96 k-points, bands at 154 k-points): 14 s on 16 vCPUs (AMD EPYC).", "r²SCAN single point with band energies (10 atoms, 96 k-points, bands at 36 k-points): 15 s on 4 vCPUs (AMD EPYC).", "r²SCAN+SOC single point with band energies, 9 runs (10 atoms, 72 k-points): from 12 s (bands at 8 k-points) to 45 s (bands at 129 k-points) on 16 vCPUs (AMD EPYC), summing to 4.6 min.", "Gaussian-process model of a hybrid's correction to the bands, 3 runs: 2 to 3 s each on 4 vCPUs (AMD EPYC), summing to 8 s.", "HSE06+SOC single point with band energies, 2 runs (10 atoms, 18 k-points, light settings): 77 s (bands at 13 k-points) and 1.7 min (bands at 18 k-points) on 16 vCPUs (AMD EPYC).", "r²SCAN+SOC single point with band energies, 12 runs (10 atoms, 72 k-points): from 37 s (bands at 138 k-points) to 6.8 min (bands at 137 k-points) on 16 vCPUs (Intel Xeon), summing to 30 min.", "BoltzTraP2, band interpolation and Boltzmann transport (10 atoms, 10 bands, 2,335 irreducible k-points): 2.2 min on 16 vCPUs (AMD EPYC).", "BoltzTraP2, band interpolation and Boltzmann transport, 2 runs (10 atoms, 10 bands): 59 s (2,335 irreducible k-points) and 96 s (2,035 irreducible k-points) on 4 vCPUs (AMD EPYC).", "BoltzTraP2, band interpolation and search for valleys (10 atoms, 10 bands, 695 irreducible k-points): 16 s on 4 vCPUs (AMD EPYC).", "Together these used 11 vCPU-hours."]}}